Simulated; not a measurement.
{"formula": "Ag3In2SbSe6", "space_group": "P-3m1", "property": "Bader charges", "method": {"name": "r²SCAN, with Bader's analysis of the density", "program": "our DFT code", "known_error": "In our tests on over 100 crystals, our DFT code's and VASP's mean charges of an element differed by 0.01 e in the median, and by about 0.3 e at most, in perchlorates, where our DFT code's match a calculation with all the electrons."}, "notes": ["Sites are numbered by element in the order of the structure's list, and are given only where an element's atoms differ by 0.05 e or more.", "A Bader charge is not an oxidation state: in a salt it's usually smaller, and in an alloy it also counts how the atoms share the space.", "Our own script averages the atoms' charges, and gives any maximum of the density on a bond between two like atoms of a non-metal or metalloid to those atoms.", "Electrons between the atoms, as in an electride, count as an atom's unless the density has a maximum there.", "The values leave out spin–orbit coupling."], "structure": {"cell": {"a": 3.997, "c": 19.867}, "sites": [["Ag", "1a", 0, 0, 0], ["Ag", "2d", "1/3", "2/3", 0.3287], ["In", "2d", "1/3", "2/3", 0.8349], ["Sb", "1b", 0, 0, 0.5], ["Se", "2c", 0, 0, 0.2462], ["Se", "2d", "1/3", "2/3", 0.0863], ["Se", "2d", "1/3", "2/3", 0.5862]], "relaxed_in": "r²SCAN", "starting_structure": "a calculated one from the Alexandria database"}, "values": {"mean_charges_e": {"Ag": 0.42, "In": 1.19, "Sb": 0.98, "Se": -0.77}, "charges_of_unlike_sites_e": {"Se1": -0.82, "Se2": -0.83, "Se3": -0.67}, "mean_basin_volumes_Å3": {"Ag": 19.4, "In": 17.3, "Sb": 21.9, "Se": 26.7}}, "ground_state": {"method": "r²SCAN", "program": "our DFT code", "energy_above_hull_meV_per_atom": 49, "magnetic_order": "none"}, "run_times": {"this_property": ["Our DFT code, r²SCAN single point with Bader charges (12 atoms, 441 k-points): 19 s on 16 vCPUs (Intel Xeon)."]}}